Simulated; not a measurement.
{"material": "amorphous SiO₂/largely crystalline HfO₂ with an oxide layer of 50% Dy and 50% Zr, at 10.9×10¹⁴ cations/cm²", "family": "thinner and thicker dipole layers between amorphous silica and largely crystalline hafnia", "design": {"dopant": "Dy", "codopant": "Zr", "share": 50, "cations": 12}, "added_cations_1e14_per_cm2": {"Dy": 5.44, "Zr": 5.44}, "method": "Learned potentials made this structure. NEP89 quenched the two films, and PET-MAD relaxed them, and then, with every mass set to 25 u, melted the middle of the stack at 5000 K, held it at 3200 K for 4.5 ps, cooled it to 1400 K in 9 ps and then to 100 K, and relaxed it. r²SCAN in our DFT code at 500 eV (PAW, Γ point, dipole correction) then relaxed it for up to 12 steps, towards 0.12 eV/Å. Atoms tagged 0 stayed where the potentials put them, and those tagged 2 moved as one body. The undoped stacks' and crystalline oxides' values were calculated beforehand in our DFT code, with the same PAW files. A threshold shift is the vacuum step of a blank, which is the same stack with a layer of HfO₂, less this stack's. The learned potential is poor for open 4f shells, so it melted Y in place of Dy, and only the DFT relaxation tells the two apart. There Dy is trivalent, with its 4f electrons held in the core, so their levels are left out of the gap. The blank's layer has as many cations as this one. What HSE06 adds to the blank is taken from a blank with eight. No cell was tested for whether bonds still join the silica to the hafnia.", "check_against_measurements": "At this dose the method failed its check. With La, Al and Y, mean shifts from the blank were 0.37 V off, where predicting no shift gives 0.29, though the three came out in the measured order. From the stack with no layer, which wasn't the check's zero, they were 0.20 V off. The measured values were interpolated or scaled from other doses, and the other elements and quantities are unchecked at this one. Measured with Dy alone, in other stacks: about −0.25 V from a 1 nm cap, of which an unknown share reached the interface (Van Elshocht et al., Journal of Vacuum Science and Technology B 27, 209, 2009). No measured shift was compared for Zr.", "limits": "There is no silicon channel, gate metal or fixed charge, and the layer was put at the interface by hand. The potentials have no explicit long-range electrostatics. PET-MAD's energies favour large dipoles more than r²SCAN's do, so it probably exaggerates differences between layers. The slab's free faces can set its gap. The melt's height is fixed by an assumed volume for each oxide, which the added thickness mostly repeats.", "note": "This is one small glass. Its step scatters from glass to glass by 0.6 to 1.2 V, depending on the layer, so only the mean of many is a prediction. A state's shares are as our DFT code divides it among the atoms, and another division would give other shares.", "caution": "Some of these results are doubtful; see the notes after them.", "zero_of_the_shifts": "The blank only adds HfO₂ to HfO₂, which should shift nothing, yet its vacuum step lies 0.41 ± 0.05 V from that of the stack with no layer, for an unknown cause. So the zero of these shifts is unsure by about that much, and those from the blank were mostly more negative than the measured ones. This layer's mean shift is negative from the blank and positive from the stack with no layer, so the calculation doesn't show which way it moves a threshold.", "threshold_shift_of_all_cells_V": {"mean": -0.297, "standard_error": 0.068, "cells": 128, "mean_from_the_stack_with_no_layer": 0.113}, "r2SCAN": {"vacuum_step_hafnia_less_silica_eV": -1.443, "slab_gap_eV": 4.121, "highest_filled_state_shares": {"O": 0.95, "Si": 0.0, "Hf": 0.01, "Zr": 0.01, "Dy": 0.02}, "lowest_empty_state_shares": {"O": 0.35, "Si": 0.0, "Hf": 0.08, "Zr": 0.56, "Dy": 0.01}, "threshold_shift_V": 0.414, "largest_force_left_eV_per_angstrom": 0.073, "dopants": {"Dy": {"effective_coordination_number": 6.02, "oxygen_bond_angstrom": 2.284, "share_of_its_oxygens_on_Si": 0.26, "share_of_its_oxygens_on_Hf": 0.61}, "Zr": {"effective_coordination_number": 5.16, "oxygen_bond_angstrom": 2.058, "share_of_its_oxygens_on_Si": 0.3, "share_of_its_oxygens_on_Hf": 0.43}}, "Si_O_Si_bridges": 42, "oxygens_on_one_Si": 12, "O_O_bonds": 0}, "structure_from_the_learned_potentials": {"cell_angstrom": [10.5, 10.5, 31.0], "elements": "O Si O Si O O Si Si O Si O Si O O O O Si O O O O Si Si O O O Si O O O O O Si O O O O Si O O O O Si O O Si Si Si O O O Si O O Si O O O O O O Si Si O O O O O Si Si Si Si O Hf O O Hf O O O Hf Hf O O O Hf O Hf O Hf O O Hf O O O O Hf O O O O O Hf Hf O O Hf Hf O O Hf Hf O Hf O O Hf O O O O O O O O Hf O Hf O Hf O O O O O O Hf O O O Hf Hf Hf Zr O O O O Dy O O O Dy O Zr O O Zr Zr O O O Dy Dy Dy Zr O O O O O Zr O O Dy O", "tags": "001110000111110001010111100110010101011101101011111100110110000000000011112222222112121111212222121111112121222222222121111222211122121211112111111111111111111111111111111111111", "positions_angstrom": [[10.264, 2.8, 5.672], [2.263, 7.018, 7.217], [3.52, 8.322, 18.294], [5.674, 9.532, 12.867], [4.232, 7.058, 10.821], [3.798, 2.827, 8.462], [10.419, 5.594, 7.712], [8.931, 3.667, 6.181], [3.517, 6.931, 6.214], [5.059, 6.693, 12.162], [5.858, 1.904, 10.063], [4.248, 2.333, 9.96], [3.74, 4.85, 17.954], [3.819, 0.733, 10.13], [2.628, 7.058, 8.797], [5.298, 7.05, 8.038], [6.586, 6.3, 8.63], [6.981, 9.484, 13.756], [7.691, 7.498, 8.695], [8.85, 6.488, 10.808], [1.378, 5.684, 7.034], [1.051, 10.372, 13.139], [4.088, 9.412, 17.222], [9.175, 2.526, 10.202], [0.799, 0.077, 11.518], [4.754, 1.205, 6.52], [3.985, 2.627, 6.857], [5.88, 9.85, 11.254], [3.812, 8.007, 21.378], [5.816, 10.239, 8.491], [1.142, 0.468, 6.302], [5.994, 4.45, 15.73], [9.658, 3.0, 8.742], [1.799, 8.972, 13.506], [2.437, 2.69, 6.309], [0.36, 6.355, 13.355], [10.167, 6.987, 8.489], [7.559, 5.627, 11.273], [2.098, 4.309, 13.094], [4.516, 10.465, 13.517], [7.506, 3.908, 5.395], [1.916, 8.503, 10.737], [5.428, 0.293, 10.003], [3.308, 9.922, 7.612], [10.487, 4.244, 11.685], [5.055, 7.336, 6.45], [0.753, 9.522, 10.259], [9.093, 7.516, 9.568], [6.504, 5.511, 10.033], [9.407, 2.138, 12.866], [9.735, 8.861, 10.2], [0.995, 5.293, 12.354], [1.452, 8.335, 6.709], [1.031, 9.946, 8.709], [2.654, 7.125, 10.384], [3.789, 3.302, 11.183], [5.306, 8.948, 6.227], [1.859, 5.94, 11.117], [6.666, 6.55, 12.263], [5.923, 6.235, 5.585], [10.247, 4.506, 8.894], [1.723, 9.815, 7.287], [6.281, 4.722, 6.156], [6.855, 5.044, 7.645], [4.933, 3.802, 6.228], [8.547, 2.899, 7.564], [9.44, 5.187, 6.491], [0.447, 2.175, 8.157], [0.943, 2.064, 6.588], [4.836, 10.209, 7.185], [3.613, 3.958, 12.674], [9.255, 3.213, 11.701], [1.505, 7.744, 16.131], [0.428, 9.472, 20.0], [0.574, 6.555, 25.542], [0.569, 8.997, 25.603], [9.324, 2.609, 25.181], [2.32, 6.604, 23.583], [4.07, 6.554, 25.54], [2.321, 1.357, 23.599], [2.32, 7.85, 25.172], [4.054, 4.301, 20.018], [2.298, 0.001, 20.007], [9.32, 9.329, 23.79], [4.037, 2.808, 21.574], [5.823, 2.609, 25.181], [4.099, 0.237, 21.908], [5.809, 1.779, 21.545], [9.37, 5.679, 19.882], [2.214, 6.77, 21.552], [5.818, 6.608, 23.582], [0.59, 5.521, 17.746], [0.573, 5.192, 24.065], [2.321, 4.075, 23.784], [7.572, 8.997, 25.605], [0.572, 3.754, 25.6], [4.053, 5.48, 21.902], [9.321, 7.853, 25.174], [8.977, 7.999, 16.41], [0.941, 7.825, 18.835], [5.878, 8.357, 19.959], [5.583, 1.067, 16.098], [2.386, 2.767, 19.593], [9.27, 6.86, 21.505], [4.071, 10.444, 24.081], [0.544, 0.225, 21.88], [9.324, 6.605, 23.586], [2.281, 6.619, 17.684], [7.572, 10.445, 24.084], [5.823, 4.08, 23.786], [7.573, 1.312, 25.558], [2.322, 2.607, 25.181], [0.571, 10.444, 24.082], [9.325, 4.075, 23.782], [7.575, 5.191, 24.063], [0.575, 1.31, 25.558], [4.069, 8.995, 25.602], [9.376, 1.692, 21.484], [4.073, 1.309, 25.557], [7.474, 10.462, 18.113], [0.582, 8.014, 21.499], [7.571, 2.762, 21.406], [0.623, 2.749, 21.618], [5.822, 9.333, 23.794], [7.575, 3.754, 25.596], [5.822, 1.361, 23.599], [5.821, 7.851, 25.172], [8.702, 0.864, 15.952], [7.526, 9.52, 20.339], [9.063, 8.243, 19.666], [4.071, 5.191, 24.064], [2.32, 9.33, 23.79], [7.563, 5.537, 21.874], [9.322, 1.356, 23.6], [7.593, 8.046, 21.76], [7.57, 6.557, 25.536], [4.281, 0.17, 18.263], [2.284, 1.582, 21.447], [0.557, 5.478, 21.932], [8.149, 5.534, 17.666], [4.071, 3.752, 25.597], [9.635, 6.94, 18.064], [4.211, 9.569, 20.193], [5.826, 6.823, 21.435], [6.028, 1.396, 18.038], [5.546, 2.885, 19.461], [0.382, 10.464, 18.19], [7.595, 2.747, 17.741], [4.852, 8.04, 13.079], [0.617, 4.258, 19.905], [4.431, 5.367, 12.813], [1.734, 1.158, 13.945], [5.204, 8.755, 16.275], [2.112, 1.306, 17.867], [9.21, 3.638, 15.08], [7.832, 4.158, 16.309], [4.16, 3.061, 13.918], [9.516, 2.741, 19.516], [4.089, 4.38, 16.044], [9.338, 1.241, 17.948], [9.232, 0.262, 20.038], [0.321, 2.112, 16.792], [10.16, 10.188, 14.0], [7.324, 9.604, 15.875], [10.477, 8.006, 14.678], [3.305, 8.167, 14.79], [3.795, 1.261, 14.853], [3.242, 2.516, 16.397], [7.57, 0.252, 21.991], [7.927, 4.189, 11.871], [3.345, 6.162, 15.755], [3.034, 10.119, 16.155], [10.035, 1.804, 14.786], [5.724, 5.5, 19.935], [5.901, 0.405, 20.078], [7.584, 4.275, 19.725], [2.415, 5.68, 19.872]]}, "structure_after_r2SCAN": {"cell_angstrom": [10.5, 10.5, 31.0], "elements": "O Si O Si O O Si Si O Si O Si O O O O Si O O O O Si Si O O O Si O O O O O Si O O O O Si O O O O Si O O Si Si Si O O O Si O O Si O O O O O O Si Si O O O O O Si Si Si Si O Hf O O Hf O O O Hf Hf O O O Hf O Hf O Hf O O Hf O O O O Hf O O O O O Hf Hf O O Hf Hf O O Hf Hf O Hf O O Hf O O O O O O O O Hf O Hf O Hf O O O O O O Hf O O O Hf Hf Hf Zr O O O O Dy O O O Dy O Zr O O Zr Zr O O O Dy Dy Dy Zr O O O O O Zr O O Dy O", "tags": "001110000111110001010111100110010101011101101011111100110110000000000011112222222112121111212222121111112121222222222121111222211122121211112111111111111111111111111111111111111", "positions_angstrom": [[10.264, 2.8, 5.672], [2.263, 7.018, 7.217], [3.194, 8.431, 18.09], [5.539, 9.539, 12.793], [4.194, 7.069, 10.799], [3.798, 2.827, 8.462], [10.419, 5.594, 7.712], [8.931, 3.667, 6.181], [3.517, 6.931, 6.214], [5.009, 6.704, 12.142], [5.803, 1.901, 10.101], [4.198, 2.326, 9.952], [3.386, 4.968, 17.713], [3.768, 0.728, 10.097], [2.628, 7.058, 8.797], [5.298, 7.05, 8.038], [6.586, 6.3, 8.63], [6.86, 9.521, 13.653], [7.691, 7.498, 8.695], [8.812, 6.496, 10.799], [1.378, 5.684, 7.034], [0.888, 10.486, 13.041], [3.804, 9.495, 17.027], [9.108, 2.541, 10.166], [0.711, 0.164, 11.417], [4.754, 1.205, 6.52], [3.985, 2.627, 6.857], [5.794, 9.796, 11.188], [3.448, 8.206, 21.124], [5.816, 10.239, 8.491], [1.142, 0.468, 6.302], [5.675, 4.61, 15.566], [9.658, 3.0, 8.742], [1.573, 9.051, 13.371], [2.437, 2.69, 6.309], [0.244, 6.396, 13.296], [10.167, 6.987, 8.489], [7.51, 5.659, 11.268], [2.027, 4.379, 13.083], [4.348, 10.465, 13.376], [7.506, 3.908, 5.395], [1.89, 8.53, 10.729], [5.379, 0.293, 9.982], [3.308, 9.922, 7.612], [10.43, 4.248, 11.66], [5.055, 7.336, 6.45], [0.722, 9.538, 10.238], [9.086, 7.516, 9.558], [6.452, 5.54, 10.038], [9.282, 2.121, 12.749], [9.716, 8.86, 10.191], [0.906, 5.332, 12.324], [1.452, 8.335, 6.709], [1.031, 9.946, 8.709], [2.616, 7.148, 10.376], [3.669, 3.332, 11.108], [5.306, 8.948, 6.227], [1.8, 5.972, 11.104], [6.619, 6.57, 12.273], [5.923, 6.235, 5.585], [10.247, 4.506, 8.894], [1.723, 9.815, 7.287], [6.281, 4.722, 6.156], [6.855, 5.044, 7.645], [4.933, 3.802, 6.228], [8.547, 2.899, 7.564], [9.44, 5.187, 6.491], [0.447, 2.175, 8.157], [0.943, 2.064, 6.588], [4.836, 10.209, 7.185], [3.514, 3.992, 12.586], [9.176, 3.244, 11.644], [1.215, 7.878, 15.956], [0.089, 9.652, 19.75], [0.21, 6.796, 25.259], [0.204, 9.237, 25.321], [8.959, 2.85, 24.898], [1.955, 6.845, 23.301], [3.705, 6.794, 25.258], [1.956, 1.597, 23.317], [1.955, 8.091, 24.89], [3.715, 4.49, 19.766], [1.96, 0.183, 19.736], [8.956, 9.57, 23.508], [3.679, 3.022, 21.319], [5.458, 2.849, 24.898], [3.742, 0.459, 21.644], [5.457, 2.002, 21.273], [9.016, 5.865, 19.63], [1.84, 6.98, 21.266], [5.453, 6.849, 23.3], [0.271, 5.654, 17.529], [0.208, 5.432, 23.783], [1.956, 4.315, 23.501], [7.207, 9.238, 25.323], [0.207, 3.994, 25.317], [3.701, 5.695, 21.63], [8.956, 8.093, 24.891], [8.706, 8.14, 16.205], [0.63, 7.95, 18.662], [5.525, 8.563, 19.714], [5.387, 1.101, 15.874], [2.026, 2.923, 19.34], [8.909, 7.072, 21.232], [3.706, 10.684, 23.799], [0.2, 0.44, 21.606], [8.959, 6.845, 23.304], [1.98, 6.725, 17.474], [7.208, 10.685, 23.801], [5.458, 4.32, 23.504], [7.208, 1.552, 25.276], [1.957, 2.847, 24.899], [0.206, 10.684, 23.8], [8.96, 4.315, 23.499], [7.21, 5.432, 23.78], [0.21, 1.55, 25.275], [3.704, 9.236, 25.319], [9.02, 1.911, 21.217], [3.708, 1.55, 25.274], [7.149, 10.63, 17.932], [0.213, 8.229, 21.274], [7.218, 2.981, 21.14], [0.268, 2.958, 21.363], [5.458, 9.574, 23.511], [7.21, 3.994, 25.314], [5.457, 1.601, 23.317], [5.456, 8.092, 24.89], [8.449, 0.961, 15.795], [7.179, 9.728, 20.077], [8.725, 8.437, 19.407], [3.706, 5.431, 23.782], [1.955, 9.57, 23.508], [7.197, 5.747, 21.588], [8.957, 1.596, 23.318], [7.242, 8.258, 21.494], [7.205, 6.797, 25.254], [3.987, 0.282, 18.024], [1.924, 1.791, 21.177], [0.204, 5.686, 21.644], [7.863, 5.676, 17.404], [3.706, 3.993, 25.315], [9.341, 7.089, 17.85], [3.86, 9.765, 19.965], [5.465, 7.024, 21.156], [5.698, 1.563, 17.809], [5.209, 3.078, 19.209], [0.046, 10.589, 17.932], [7.272, 2.894, 17.483], [4.754, 8.042, 13.049], [0.268, 4.442, 19.642], [4.37, 5.37, 12.755], [1.589, 1.259, 13.826], [4.943, 8.822, 16.12], [1.816, 1.42, 17.663], [8.923, 3.708, 14.868], [7.539, 4.305, 16.058], [4.057, 3.068, 13.793], [9.153, 2.945, 19.278], [3.768, 4.476, 15.805], [9.025, 1.416, 17.763], [8.904, 0.46, 19.789], [0.052, 2.291, 16.648], [9.998, 10.31, 13.896], [7.067, 9.692, 15.771], [10.216, 8.12, 14.498], [3.072, 8.238, 14.621], [3.628, 1.293, 14.696], [3.094, 2.559, 16.26], [7.216, 0.477, 21.714], [7.86, 4.213, 11.842], [3.021, 6.262, 15.545], [2.776, 10.183, 15.934], [9.814, 1.887, 14.676], [5.37, 5.702, 19.657], [5.55, 0.61, 19.827], [7.23, 4.475, 19.459], [2.08, 5.842, 19.616]]}, "notes_on_the_results": {"known_limit": "Where our DFT code holds a lanthanide's 4f shell in the core, it uses pslibrary's PAW files with an added f projector. That projector was set by agreement with VASP, so a repeat in VASP isn't wholly independent. "}, "run_times": ["melt and quench of 2 cells with the learned potential PET-MAD, 64 runs (177 atoms): 2,281 to 5,021 s each on 4 vCPUs (AMD EPYC, Intel Xeon).", "r²SCAN relaxation in our DFT code, 128 runs (177 atoms): 111 to 1,542 s each on 16 vCPUs (AMD EPYC, Intel Xeon).", "HSE06 single point in our DFT code, 4 runs (177 atoms): 526 to 774 s each on 16 vCPUs (AMD EPYC)."]}